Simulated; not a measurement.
{"formula": "Ce2UNpN4", "space_group": "P2/m", "property": "Mössbauer parameters", "of": {"nucleus": "237Np"}, "method": {"name": "r²SCAN", "program": "dft", "known_error": "In our tests its isomer shifts missed 6 measured ones by 6 mm/s on average, of a range of 92."}, "notes": ["The parameters are for atoms at rest. They are calculated with harder PAW data than usual. Velocities are for the γ ray of 59.54 keV. The coupling is eQVzz, for the ground level's tabulated quadrupole moment Q of +3886 mb (Stone, IAEA, INDC(NDS)-0833, 2021).", "The isomer shift is against NpAl₂, from the density at the nucleus by a straight line that is fitted to the measured shifts of 6 sites. So few sites, of which only one is in a metal, make the known error itself unsure. The one of Np(VI) was missed by 16 mm/s when it was left out of the fit. We haven't compared this nucleus's calculated couplings with measured ones.", "Spin–orbit coupling is left out, which can move the gradients at and beside Ce, U and Np. In our tests it moved some heavy elements' by next to nothing, and Bi's in Bi₂Se₃ by over half.", "The gradients are those of the magnetic state, whose order, uneven filling of the orbitals or slight distortion can give a site a gradient or an asymmetry that the structure's symmetry forbids.", "The remaining notes are on the crystal's structure and ground state.", "r²SCAN leaves the 4f electron of trivalent Ce at the Fermi level, which can make an insulator a metal. A partly filled 4f shell has several states in r²SCAN, and a calculation can end in one that is up to 0.1 eV per atom above the lowest.", "A partly filled 5f shell has several states in r²SCAN, and a calculation can end in one that is up to 0.1 eV per atom above the lowest, with another gap and another ranking of the magnetic orders. In our tests, r²SCAN's volumes for metals with moments on uranium, plutonium or americium ran from 6% too small to 15% too large. In our tests against measurement, r²SCAN bound U₂N₃ too strongly, by 0.12 to 0.15 eV per atom, though it had UN's formation energy right.", "The ground state's moments on uranium and neptunium are the spins alone, without the orbital moments that spin–orbit coupling brings. The real moments on uranium and neptunium, and their order, may be quite different, and in many such metals they vanish.", "DFT can miss strong correlation in the 5f bands of uranium and neptunium, so the real states at the Fermi level may be quite different.", "r²SCAN can give a metal moments that are too large, or that the real one lacks, and can choose the wrong order."], "caution": "The crystal's structure or ground state is in some doubt; see the notes after the results.", "structure": {"cell": {"a": 6.096, "b": 3.524, "c": 6.145, "beta": 109.25}, "sites": [["Ce", "1a", 0, 0, 0], ["Ce", "1e", 0.5, 0.5, 0], ["U", "1f", 0, 0.5, 0.5], ["Np", "1g", 0.5, 0, 0.5], ["N", "2m", 0.2319, 0, 0.7226], ["N", "2n", 0.2479, 0.5, 0.2745]], "relaxed_in": "r²SCAN", "starting_structure": "a calculated one from the Alexandria database"}, "values": {"sites": {"Np": {"isomer_shift_mm_per_s": -4, "quadrupole_coupling_mm_per_s": null}}}, "ground_state": {"method": "r²SCAN", "program": "dft", "energy_above_hull_meV_per_atom": 0, "magnetic_order": "antiferromagnetic", "kind_of_order_is_decided_in_this_method": false}, "notes_on_the_results": {"notes": ["At Np the calculation gives a quadrupole coupling eQVzz of +35.46 mm/s, from Vzz = +18.1 at 59° to its shortest bond (to N) and η = 0.38, with Vzz in 10²¹ V/m².", "No quadrupole coupling is given as a value, since the f shell may be partly filled, and this calculation can't be relied on for which of its orbitals are filled.", "No hyperfine field is given, since at Np it usually comes mostly from the 5f electrons' orbital moment, which needs spin–orbit coupling.", "The remaining notes are on the crystal's structure and ground state.", "The magnetic order is undecided, since the lowest states are too close to rank with confidence."]}, "run_times": {"this_property": ["r²SCAN single point with electric field gradients (16 atoms, 792 k-points, spin-polarised, 800 eV cutoff): 23 min on 32 vCPUs (Intel Xeon).", "r²SCAN single point with electric field gradients, 3 runs (16 atoms, spin-polarised, 800 eV cutoff): from 7.2 min (336 k-points) to 28 min (792 k-points) on 16 vCPUs, summing to 56 min.", "r²SCAN single point with electric field gradients, with its SCF unconverged (16 atoms, 792 k-points, spin-polarised, 800 eV cutoff): 40 min on 16 vCPUs (Intel Xeon).", "Together these used 38 vCPU-hours."]}}